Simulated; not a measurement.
{"formula": "NaBH4", "space_group": "Pnma", "property": "effective masses", "method": {"name": "r²SCAN without spin–orbit coupling or phonons, as the bare bands' conductivity masses, averaged over each edge's carriers at 300 K", "program": "The DFT code and BoltzTraP2 26.3.1", "known_error": "We have no test on bands as narrow as its holes', whose masses depend strongly on the functional, and whose real carriers often hop as small polarons, while in our tests the electrons' masses of 12 semiconductors were 8% off HSE06's."}, "notes": ["A carrier's mass is the harmonic mean over directions.", "The distance to the next band is the least at one k-point, among the states within 0.1 eV of the edge.", "The remaining notes are on the crystal's structure and ground state.", "The gap in r²SCAN is typically 20 to 30% too narrow, by our tests."], "values": {"electron_mass_mₑ": 0.71, "electron_masses_by_direction_mₑ": {"along b": 0.58, "along c": 0.66, "along a": 1.0}, "electron_density_of_states_mass_mₑ": 1.5, "effective_density_of_conduction_states_at_300_K_per_cm3": 4.6e+19, "conduction_bottom_at": "Γ", "distance_to_the_next_conduction_band_eV": 0.0, "hole_mass_mₑ": 3.4, "hole_masses_by_direction_mₑ": {"along a": 2.9, "along c": 3.5, "along b": 4.0}, "hole_density_of_states_mass_mₑ": 4.1, "effective_density_of_valence_states_at_300_K_per_cm3": 2.1e+20, "valence_top_at": "Γ", "distance_to_the_next_valence_band_eV": 0.0}, "structure": {"cell": {"a": 8.22, "b": 4.326, "c": 6.006}, "sites": [["Na", "4c", 0.1329, 0.25, 0.237], ["B", "4c", 0.1082, 0.25, 0.735], ["H", "4c", 0.2244, 0.25, 0.6093], ["H", "4c", 0.4818, 0.25, 0.8713], ["H", "8d", 0.1148, 0.021, 0.8528]], "relaxed_in": "r²SCAN", "starting_structure": "a calculated one from the Materials Project"}, "ground_state": {"method": "r²SCAN", "program": "dft", "energy_above_hull_meV_per_atom": 0, "magnetic_order": "none"}, "run_times": {"this_property": ["r²SCAN single point with band energies, 6 runs (24 atoms, 54 k-points): from 4 s (bands at 60 k-points) to 8 s (bands at 320 k-points) on 16 vCPUs (AMD EPYC), summing to 38 s.", "BoltzTraP2, band interpolation and Boltzmann transport (24 atoms, 7 bands, 633 irreducible k-points): 21 s on 4 vCPUs (Intel Xeon).", "Together these used 12 vCPU-minutes."]}}